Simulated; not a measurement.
{"formula": "Sr2InSn", "space_group": "P4/mmm", "property": "Mössbauer parameters", "of": {"nucleus": "119Sn"}, "method": {"name": "r²SCAN", "program": "dft", "known_error": "In our tests its isomer shifts missed 27 measured ones by 0.12 mm/s on average, and its splittings were typically a quarter off, and too large for tin(II)."}, "notes": ["The parameters are for atoms at rest. Velocities are for the γ ray of 23.87 keV. The splitting has the sign of eQVzz, for the excited level's tabulated quadrupole moment Q of −132 mb (Stone, IAEA, INDC(NDS)-0833, 2021).", "The isomer shift is against CaSnO₃ or SnO₂, from the density at the nucleus by a straight line that is fitted to the measured shifts of 27 sites. How well it ranks similar crystals hasn't been tested.", "Spin–orbit coupling is left out, which can move the gradients at and beside In and Sn. In our tests it moved some heavy elements' by next to nothing, and Bi's in Bi₂Se₃ by over half."], "structure": {"cell": {"a": 5.722, "c": 4.058}, "sites": [["Sr", "2e", 0, 0.5, 0.5], ["In", "1a", 0, 0, 0], ["Sn", "1c", 0.5, 0.5, 0]], "relaxed_in": "r²SCAN", "starting_structure": "a calculated one from the Alexandria database"}, "values": {"sites": {"Sn": {"isomer_shift_mm_per_s": 2.23, "quadrupole_splitting_mm_per_s": -0.27, "Vzz_1e21_V_per_m2": 3.21, "asymmetry": 0, "Vzz_axis": "along c"}}}, "ground_state": {"method": "r²SCAN", "program": "dft", "energy_above_hull_meV_per_atom": 115, "magnetic_order": "none"}, "notes_on_the_results": {"notes": ["At Sn, a coarser mesh of k-points changes the quadrupole splitting by 0.02 mm/s.", "By Löwdin's projections, Sn's valence shell holds 1.41 s and 2.85 p electrons, of which the p orbital along the axis of Vzz holds 0.92 electrons, and the two across it 0.96 each on average. These counts move charge from anions to cations, so they compare only between sites with like neighbours, and to about 0.03 electron. In our tests an imbalance of under 0.2 electron followed the gradient poorly. In a few test crystals an s electron was worth about +3.6 mm/s of shift, and a p electron −0.4.", "The remaining notes are on the crystal's structure and ground state.", "Another structure of this formula, one from Alexandria in space group P2_1/m, lies 105 meV per atom below the crystal."]}, "run_times": {"this_property": ["r²SCAN single point with electric field gradients (4 atoms, 7,448 k-points): 23 s on 16 vCPUs (Intel Xeon).", "r²SCAN single point with electric field gradients (4 atoms, 2,744 k-points): 61 s on 4 vCPUs (Intel Xeon).", "r²SCAN single point (4 atoms, 1,568 k-points): 18 s on 4 vCPUs (Intel Xeon).", "Together these used 11 vCPU-minutes."]}}